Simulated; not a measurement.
{"formula": "ZnPdScO4", "space_group": "C2/c", "property": "band gap", "method": {"name": "HSE06, without phonons or spin–orbit coupling", "program": "dft", "known_error": "In our one test on a magnet of a 4d or 5d metal HSE06's gap was about 2 eV wider than the measured one, and in 44 magnetic insulators of 3d metals it missed by 0.7 eV on average."}, "notes": ["Whether the gap is direct is judged in the zone of the magnetic cell, which is twice as large as the crystal's primitive cell and folds its bands.", "The remaining notes are on the crystal's structure and ground state.", "r²SCAN can choose the wrong magnetic order, or give one to a crystal that really has none."], "caution": "Some of these results are doubtful; see the notes after them.", "structure": {"cell": {"a": 8.584, "b": 8.464, "c": 6.197, "beta": 133.33}, "sites": [["Zn", "4e", 0, 0.3649, 0.25], ["Pd", "4a", 0, 0, 0], ["Sc", "4c", 0.25, 0.25, 0], ["O", "8f", 0.0088, 0.2414, 0.5293], ["O", "8f", 0.2434, 0.0029, 0.0103]], "relaxed_in": "r²SCAN", "starting_structure": "a calculated one from the Alexandria database"}, "values": {"band_gap_eV": 1.63, "gap_type": "indirect", "least_direct_gap_eV": 2.16, "sizes_of_the_largest_moments_within_atomic_spheres_μB": {"Pd": 0.56, "O": 0.16}}, "ground_state": {"method": "r²SCAN", "program": "dft", "energy_above_hull_meV_per_atom": 84, "band_gap_eV": 0.36, "magnetic_order": "antiferromagnetic"}, "notes_on_the_results": {"notes": ["HSE06 can hold up moments and open a false gap in a compound of a 4d or 5d metal that is really a metal, as many ruthenates and molybdates are.", "The remaining notes are on the crystal's structure and ground state.", "The crystal's relaxation began in space group Imma with 14 atoms in the primitive cell, and didn't keep that symmetry."]}, "run_times": {"this_property": ["HSE06 single point with band energies (28 atoms, 30 k-points, bands at 6 k-points, spin-polarised): 1.8 min on 16 vCPUs (AMD EPYC)."]}}